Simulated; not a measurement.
{"formula": "LiBaCuAs2", "space_group": "I-4m2", "property": "Bader charges", "method": {"name": "r²SCAN, with Bader's analysis of the density", "program": "our DFT code", "known_error": "In our tests on over 100 crystals, our DFT code's and VASP's mean charges of an element differed by 0.01 e in the median, and by about 0.3 e at most, in perchlorates, where our DFT code's match a calculation with all the electrons."}, "notes": ["A Bader charge is not an oxidation state: in a salt it's usually smaller, and in an alloy it also counts how the atoms share the space.", "Our own script averages the atoms' charges, and gives any maximum of the density on a bond between two like atoms of a non-metal or metalloid to those atoms.", "Electrons between the atoms, as in an electride, count as an atom's unless the density has a maximum there."], "structure": {"cell": {"a": 4.463, "c": 10.361}, "sites": [["Li", "2a", 0, 0, 0], ["Ba", "2c", 0, 0.5, 0.25], ["Cu", "2b", 0, 0, 0.5], ["As", "4f", 0, 0.5, 0.6241]], "relaxed_in": "r²SCAN", "starting_structure": "a calculated one from the Alexandria database"}, "values": {"mean_charges_e": {"Li": 0.86, "Ba": 1.29, "Cu": 0.05, "As": -1.1}, "mean_basin_volumes_Å3": {"Li": 3.5, "Ba": 25.5, "Cu": 16.2, "As": 29.0}}, "ground_state": {"method": "r²SCAN", "program": "our DFT code", "energy_above_hull_meV_per_atom": 6, "magnetic_order": "none"}, "run_times": {"this_property": ["Our DFT code, r²SCAN single point with Bader charges (5 atoms, 864 k-points): 11 s on 4 vCPUs (AMD EPYC)."]}}